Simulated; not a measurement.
{"formula": "Ti2AlC", "space_group": "P6_3/mmc", "property": "the elastic constants, and the bulk, shear and Young's moduli, in a hybrid", "method": {"name": "small strains in a hybrid, starting from the crystal as relaxed in r²SCAN0", "program": "dft", "run_in": "r²SCAN0", "in_general": "The crystal is strained slightly along each independent direction, in the hybrid that relaxed it and its own magnetic order. Each cell's atoms are relaxed on a coarse k-mesh, and r²SCAN's change of stress on a fine one corrects for that, except in a magnetic or correlated insulator, or where a strain nearly closes r²SCAN's gap. The moduli are Hill's means at 0 K. The DFT code relaxes the crystal and each strained cell's atoms, and gives the stresses. Our own scripts combine them and fit the constants."}, "caution": "Some of these results are doubtful; see the notes after them.", "values": {"bulk_modulus_in_GPa": null, "shear_modulus_in_GPa": null, "Young's_modulus_in_GPa": null}, "structure": {"cell": {"a": 3.039, "c": 13.629}, "sites": [["Ti", "4f", "1/3", "2/3", 0.5834], ["Al", "2c", "1/3", "2/3", 0.25], ["C", "2a", 0, 0, 0]], "relaxed_in": "r²SCAN0", "starting_structure": "a calculated one from the Materials Project"}, "notes_on_the_results": {"notes": ["There are no reliable elastic constants in r²SCAN0. A strained cell lies 1.0 meV per atom higher than it would if its stress were linear in the strain, so the stresses give no reliable elastic constants. That can happen where a strain lets an open shell's orbitals or spins settle into another state, or where the crystal is near an instability.", "A linear fit to the stresses all the same gives, in GPa, C₁₁ = 341, C₁₂ = 91.0, C₁₃ = 63.4, C₃₃ = 317, C₄₄ = 129 (atoms relaxed under strains of about 2%, x along a and y in the plane of a and b). Hill's mean of those gives a bulk modulus of 159 GPa and a shear modulus of 129 GPa. These numbers may be far off, and don't count as results."]}, "run_times": {"this_calculation": ["r²SCAN relaxation in a fixed cell for the elastic constants, 10 runs (8 atoms, 2,420 k-points, spin-polarised): from 26 s (3 steps) to 4.7 min (5 steps) on 16 vCPUs, summing to 16 min.", "r²SCAN0 relaxation in a fixed cell for the elastic constants, 7 runs (8 atoms, 128 k-points, spin-polarised): from 1.7 min (4 steps) to 14 min (5 steps) on 16 vCPUs, summing to 47 min.", "r²SCAN single point for the elastic constants, 14 runs (8 atoms): from 7 s (128 k-points) to 24 s (162 k-points, spin-polarised) on 4 vCPUs (Intel Xeon), summing to 3.1 min.", "r²SCAN single point for the elastic constants, 8 runs (8 atoms, 2,420 k-points): from 11 s to 54 s (both of those: spin-polarised) on 16 vCPUs, summing to 2.6 min.", "r²SCAN0 single point for the elastic constants, 6 runs (8 atoms, 162 k-points): from 40 s to 94 s (spin-polarised) on 16 vCPUs, summing to 6.4 min.", "Together these used 19 vCPU-hours."]}}